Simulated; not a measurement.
{"material": "amorphous SiO₂/largely crystalline HfO₂ with an oxide layer of 75% La and 25% Nb", "family": "dipole layers between amorphous silica and largely crystalline hafnia", "design": {"dopant": "Nb", "codopant": "La", "share": 75}, "added_cations_1e14_per_cm2": {"La": 5.44, "Nb": 1.81}, "method": "Learned potentials made this structure. NEP89 quenched the two films, and PET-MAD relaxed them, and then, with every mass set to 25 u, melted the middle of the stack at 5000 K, held it at 3200 K for 4.5 ps, cooled it to 1400 K in 9 ps and then to 100 K, and relaxed it. r²SCAN at 500 eV (PAW, Γ point, dipole correction) then relaxed it for up to 12 steps, towards 0.12 eV/Å. Atoms tagged 0 stayed where the potentials put them, and those tagged 2 moved as one body. The undoped stacks' and crystalline oxides' values were calculated beforehand in the DFT code, with the same PAW files. A threshold shift is the vacuum step of a blank, which is the same stack with a layer of HfO₂, less this stack's.", "check_against_measurements": "This method missed its check: for six elements, differences between mean shifts were 0.32 V off, where 0.25 was allowed and predicting no change gives 0.44. That supports a large change's direction, and not its size. The other quantities are unchecked. No measured shift was compared for Nb.", "limits": "There is no silicon channel, gate metal or fixed charge, and the layer was put at the interface by hand. The potentials have no explicit long-range electrostatics. PET-MAD's energies favour large dipoles more than r²SCAN's do, so it probably exaggerates differences between layers. The slab's free faces can set its gap. The melt's height is fixed by an assumed volume for each oxide, which the added thickness mostly repeats.", "note": "This is one small glass. Its step scatters from glass to glass by 0.6 to 1.2 V, depending on the layer, so only the mean of many is a prediction. A state's shares are as the DFT code divides it among the atoms, and another division would give other shares.", "zero_of_the_shifts": "The blank only adds HfO₂ to HfO₂, which should shift nothing, yet its vacuum step lies 0.26 ± 0.05 V from that of the stack with no layer, for an unknown cause. So the zero of these shifts is unsure by about that much, and those from the blank were mostly more negative than the measured ones.", "threshold_shift_of_all_cells_V": {"mean": -0.548, "standard_error": 0.065, "cells": 128, "mean_from_the_stack_with_no_layer": -0.283}, "r2SCAN": {"vacuum_step_hafnia_less_silica_eV": -0.895, "slab_gap_eV": 3.81, "highest_filled_state_shares": {"O": 0.95, "Si": 0.0, "Hf": 0.05, "La": 0.0, "Nb": 0.0}, "lowest_empty_state_shares": {"O": 0.35, "Si": 0.0, "Hf": 0.08, "La": 0.06, "Nb": 0.51}, "threshold_shift_V": -0.946, "largest_force_left_eV_per_angstrom": 0.09, "dopants": {"La": {"effective_coordination_number": 5.4, "oxygen_bond_angstrom": 2.435, "share_of_its_oxygens_on_Si": 0.46, "share_of_its_oxygens_on_Hf": 0.42}, "Nb": {"effective_coordination_number": 5.15, "oxygen_bond_angstrom": 1.946, "share_of_its_oxygens_on_Si": 0.18, "share_of_its_oxygens_on_Hf": 0.45}}, "Si_O_Si_bridges": 41, "oxygens_on_one_Si": 14, "O_O_bonds": 0}, "structure_from_the_learned_potentials": {"cell_angstrom": [10.5, 10.5, 30.0], "elements": "O Si O Si O O Si Si O Si O Si O O O O Si O O O O Si Si O O O Si O O O O O Si O O O O Si O O O O Si O O Si Si Si O O O Si O O Si O O O O O O Si Si O O O O O Si Si Si Si O Hf O O Hf O O O Hf Hf O O O Hf O Hf O Hf O O Hf O O O O Hf O O O O O Hf Hf O O Hf Hf O O Hf Hf O Hf O O Hf O O O O O O O O Hf O Hf O Hf O O O O O O Hf O O O Hf Hf Hf La O La O La O La Nb O O O O O O La O O Nb O La O O", "tags": "0011100001111100010101111001100101010111011010111111001101100000000000111122222221121211112122221211111121212222222221211112222111221212111121111111111111111111111111", "positions_angstrom": [[10.264, 2.8, 5.761], [2.263, 7.018, 7.306], [3.615, 6.983, 11.338], [7.342, 0.607, 12.415], [4.95, 3.325, 11.195], [3.798, 2.827, 8.55], [10.419, 5.594, 7.801], [8.931, 3.667, 6.27], [3.517, 6.931, 6.302], [4.714, 8.021, 11.94], [4.233, 1.005, 10.353], [3.956, 2.626, 10.162], [7.651, 5.327, 12.961], [5.006, 9.083, 10.776], [2.628, 7.058, 8.886], [5.298, 7.05, 8.126], [6.586, 6.3, 8.718], [7.907, 9.644, 12.889], [7.691, 7.498, 8.784], [8.68, 6.786, 11.064], [1.378, 5.684, 7.122], [8.709, 7.685, 16.409], [2.284, 6.974, 16.5], [9.148, 2.233, 10.116], [9.254, 3.813, 14.749], [4.754, 1.205, 6.609], [3.985, 2.627, 6.946], [6.855, 0.469, 10.864], [4.151, 2.356, 16.139], [5.816, 10.239, 8.58], [1.142, 0.468, 6.391], [4.124, 8.66, 13.302], [9.658, 3.0, 8.831], [0.943, 0.36, 17.205], [2.437, 2.69, 6.398], [2.191, 4.32, 13.164], [10.167, 6.987, 8.578], [7.241, 6.218, 11.675], [2.47, 3.025, 10.739], [6.12, 1.107, 13.304], [7.506, 3.908, 5.484], [1.429, 8.402, 10.922], [5.49, 10.484, 10.15], [3.308, 9.922, 7.701], [0.244, 3.188, 11.88], [5.055, 7.336, 6.539], [0.474, 9.616, 10.252], [9.032, 7.539, 9.657], [6.504, 5.74, 10.264], [8.699, 1.554, 12.504], [9.485, 9.029, 10.076], [1.65, 4.067, 11.674], [1.452, 8.335, 6.797], [1.031, 9.946, 8.798], [2.255, 6.972, 10.475], [0.357, 0.438, 11.263], [5.306, 8.948, 6.315], [1.48, 5.584, 10.938], [6.127, 7.273, 12.325], [5.923, 6.235, 5.674], [10.247, 4.506, 8.983], [1.723, 9.815, 7.376], [6.281, 4.722, 6.245], [6.855, 5.044, 7.734], [4.933, 3.802, 6.317], [8.547, 2.899, 7.653], [9.44, 5.187, 6.58], [0.447, 2.175, 8.246], [0.943, 2.064, 6.676], [4.836, 10.209, 7.274], [9.041, 9.174, 13.959], [9.916, 1.843, 11.483], [3.392, 0.982, 18.244], [0.705, 4.16, 18.142], [0.686, 6.466, 24.453], [0.681, 8.908, 24.515], [9.436, 2.52, 24.092], [2.432, 6.515, 22.494], [4.181, 6.465, 24.451], [2.433, 1.268, 22.51], [2.432, 7.761, 24.083], [7.739, 3.891, 18.849], [10.431, 7.872, 19.748], [9.432, 9.24, 22.701], [1.216, 5.712, 16.678], [5.935, 2.52, 24.092], [3.856, 6.602, 16.325], [5.73, 1.567, 20.371], [8.943, 6.217, 15.741], [2.68, 4.276, 20.404], [5.929, 6.519, 22.494], [1.43, 2.763, 19.597], [0.685, 5.102, 22.976], [2.433, 3.986, 22.695], [7.684, 8.908, 24.516], [0.683, 3.664, 24.511], [2.308, 8.138, 17.661], [9.433, 7.764, 24.085], [5.903, 2.618, 18.506], [6.232, 5.325, 18.705], [7.724, 5.151, 20.792], [4.3, 5.363, 20.864], [4.241, 0.056, 20.783], [9.52, 6.33, 20.402], [4.183, 10.354, 22.992], [0.528, 0.463, 20.838], [9.436, 6.516, 22.498], [0.524, 9.152, 18.406], [7.684, 10.356, 22.995], [5.934, 3.99, 22.697], [7.684, 1.222, 24.469], [2.434, 2.517, 24.093], [0.683, 10.354, 22.993], [9.437, 3.986, 22.693], [7.686, 5.102, 22.974], [0.686, 1.22, 24.469], [4.181, 8.906, 24.513], [9.239, 1.221, 20.226], [4.184, 1.22, 24.468], [5.904, 0.068, 18.86], [0.759, 5.141, 20.792], [9.474, 5.163, 18.696], [1.832, 7.525, 15.024], [5.934, 9.244, 22.705], [7.687, 3.665, 24.507], [5.934, 1.272, 22.51], [5.932, 7.762, 24.083], [2.655, 4.743, 18.517], [7.411, 9.142, 19.217], [5.934, 3.816, 14.628], [4.183, 5.102, 22.976], [2.432, 9.24, 22.702], [9.154, 10.218, 18.802], [9.434, 1.266, 22.512], [3.934, 2.626, 20.57], [7.681, 6.467, 24.447], [7.6, 2.519, 20.401], [2.423, 1.072, 20.309], [2.198, 9.666, 19.541], [7.62, 0.022, 20.841], [4.182, 3.663, 24.509], [5.527, 1.155, 17.094], [3.972, 9.375, 18.675], [6.022, 6.403, 20.353], [9.239, 1.713, 16.064], [5.328, 8.069, 19.41], [4.905, 4.644, 16.939], [7.202, 0.864, 16.231], [1.616, 9.356, 13.74], [7.609, 7.999, 17.558], [5.531, 8.185, 15.208], [7.546, 4.741, 14.966], [1.143, 2.956, 16.562], [7.531, 3.866, 16.77], [10.14, 8.273, 16.832], [6.387, 6.158, 15.625], [9.44, 2.557, 18.53], [4.64, 9.74, 16.75], [4.481, 2.666, 13.363], [8.071, 8.573, 15.151], [9.97, 10.4, 14.494], [2.324, 1.461, 16.563], [7.759, 7.624, 20.413], [0.293, 5.674, 14.356], [2.403, 0.821, 14.839], [10.097, 8.038, 13.476]]}, "structure_after_r2SCAN": {"cell_angstrom": [10.5, 10.5, 30.0], "elements": "O Si O Si O O Si Si O Si O Si O O O O Si O O O O Si Si O O O Si O O O O O Si O O O O Si O O O O Si O O Si Si Si O O O Si O O Si O O O O O O Si Si O O O O O Si Si Si Si O Hf O O Hf O O O Hf Hf O O O Hf O Hf O Hf O O Hf O O O O Hf O O O O O Hf Hf O O Hf Hf O O Hf Hf O Hf O O Hf O O O O O O O O Hf O Hf O Hf O O O O O O Hf O O O Hf Hf Hf La O La O La O La Nb O O O O O O La O O Nb O La O O", "tags": "0011100001111100010101111001100101010111011010111111001101100000000000111122222221121211112122221211111121212222222221211112222111221212111121111111111111111111111111", "positions_angstrom": [[10.264, 2.8, 5.761], [2.263, 7.018, 7.306], [3.657, 6.966, 11.32], [7.416, 0.553, 12.368], [4.995, 3.304, 11.123], [3.798, 2.827, 8.55], [10.419, 5.594, 7.801], [8.931, 3.667, 6.27], [3.517, 6.931, 6.302], [4.787, 7.989, 11.888], [4.242, 0.96, 10.366], [3.984, 2.582, 10.14], [7.772, 5.248, 12.82], [5.099, 9.03, 10.716], [2.628, 7.058, 8.886], [5.298, 7.05, 8.126], [6.586, 6.3, 8.718], [8.084, 9.597, 12.694], [7.691, 7.498, 8.784], [8.714, 6.778, 11.02], [1.378, 5.684, 7.122], [8.988, 7.649, 16.18], [2.56, 6.943, 16.245], [9.165, 2.236, 10.121], [9.525, 3.805, 14.514], [4.754, 1.205, 6.609], [3.985, 2.627, 6.946], [6.888, 0.494, 10.824], [4.433, 2.344, 15.915], [5.816, 10.239, 8.58], [1.142, 0.468, 6.391], [4.247, 8.688, 13.227], [9.658, 3.0, 8.831], [1.269, 0.293, 16.851], [2.437, 2.69, 6.398], [2.34, 4.25, 13.085], [10.167, 6.987, 8.578], [7.295, 6.182, 11.615], [2.488, 2.964, 10.683], [6.184, 0.921, 13.305], [7.506, 3.908, 5.484], [1.479, 8.405, 10.896], [5.524, 10.471, 10.148], [3.308, 9.922, 7.701], [0.306, 3.171, 11.86], [5.055, 7.336, 6.539], [0.49, 9.609, 10.251], [9.041, 7.554, 9.636], [6.508, 5.719, 10.241], [8.721, 1.57, 12.497], [9.502, 9.035, 10.06], [1.723, 4.017, 11.628], [1.452, 8.335, 6.797], [1.031, 9.946, 8.798], [2.285, 6.964, 10.473], [0.384, 0.436, 11.244], [5.306, 8.948, 6.315], [1.521, 5.571, 10.952], [6.185, 7.222, 12.305], [5.923, 6.235, 5.674], [10.247, 4.506, 8.983], [1.723, 9.815, 7.376], [6.281, 4.722, 6.245], [6.855, 5.044, 7.734], [4.933, 3.802, 6.317], [8.547, 2.899, 7.653], [9.44, 5.187, 6.58], [0.447, 2.175, 8.246], [0.943, 2.064, 6.676], [4.836, 10.209, 7.274], [9.254, 9.156, 13.739], [9.948, 1.843, 11.479], [3.681, 0.975, 17.978], [1.002, 4.16, 17.914], [1.018, 6.468, 24.155], [1.013, 8.909, 24.217], [9.768, 2.522, 23.794], [2.764, 6.517, 22.196], [4.514, 6.466, 24.154], [2.765, 1.269, 22.212], [2.764, 7.763, 23.786], [8.056, 3.877, 18.597], [10.757, 7.864, 19.478], [9.765, 9.242, 22.403], [1.492, 5.696, 16.462], [6.267, 2.521, 23.794], [4.123, 6.568, 16.046], [6.049, 1.553, 20.082], [9.189, 6.173, 15.528], [3.022, 4.272, 20.119], [6.262, 6.521, 22.196], [1.766, 2.754, 19.332], [1.017, 5.104, 22.678], [2.765, 3.987, 22.397], [8.016, 8.91, 24.218], [1.016, 3.666, 24.213], [2.607, 8.112, 17.394], [9.765, 7.765, 23.787], [6.198, 2.598, 18.238], [6.565, 5.309, 18.433], [8.048, 5.142, 20.514], [4.633, 5.365, 20.568], [4.563, 0.042, 20.493], [9.834, 6.325, 20.108], [4.515, 10.356, 22.694], [0.851, 0.456, 20.542], [9.768, 6.517, 22.2], [0.836, 9.138, 18.133], [8.017, 10.357, 22.697], [6.267, 3.992, 22.399], [8.017, 1.224, 24.171], [2.766, 2.519, 23.795], [1.015, 10.356, 22.695], [9.769, 3.987, 22.395], [8.019, 5.104, 22.676], [1.019, 1.222, 24.171], [4.514, 8.908, 24.215], [9.569, 1.209, 19.935], [4.517, 1.222, 24.17], [6.207, 0.05, 18.578], [1.078, 5.129, 20.479], [9.764, 5.17, 18.41], [2.071, 7.487, 14.784], [6.267, 9.246, 22.407], [8.019, 3.666, 24.209], [6.266, 1.273, 22.212], [6.265, 7.764, 23.786], [3.002, 4.716, 18.231], [7.722, 9.145, 18.944], [6.19, 3.722, 14.485], [4.515, 5.103, 22.678], [2.764, 9.242, 22.404], [9.478, 10.208, 18.518], [9.766, 1.268, 22.214], [4.265, 2.619, 20.296], [8.014, 6.469, 24.149], [7.918, 2.498, 20.122], [2.747, 1.067, 20.019], [2.504, 9.663, 19.257], [7.946, 0.014, 20.554], [4.515, 3.665, 24.211], [5.858, 1.13, 16.823], [4.277, 9.359, 18.409], [6.35, 6.405, 20.06], [9.545, 1.739, 15.808], [5.64, 8.059, 19.13], [5.157, 4.612, 16.74], [7.556, 0.79, 16.05], [1.821, 9.386, 13.604], [7.895, 7.966, 17.324], [5.807, 8.13, 15.009], [7.795, 4.679, 14.784], [1.443, 2.946, 16.339], [7.864, 3.768, 16.546], [10.425, 8.236, 16.578], [6.654, 6.086, 15.454], [9.794, 2.564, 18.288], [4.921, 9.749, 16.48], [4.609, 2.606, 13.308], [8.321, 8.521, 14.93], [10.165, 10.396, 14.264], [2.622, 1.466, 16.305], [8.083, 7.618, 20.125], [0.525, 5.687, 14.147], [2.707, 0.923, 14.526], [10.319, 8.04, 13.252]]}, "run_times": ["melt and quench of 2 cells with the learned potential PET-MAD, 64 runs (166 atoms): 2,450 to 6,468 s each on 4 vCPUs (AMD EPYC, Intel Xeon).", "r²SCAN relaxation, 128 runs (166 atoms): 124 to 1,191 s each on 16 vCPUs (AMD EPYC, Intel Xeon).", "HSE06 single point, 4 runs (166 atoms): 526 to 824 s each on 16 vCPUs (AMD EPYC, Intel Xeon)."]}